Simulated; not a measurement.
{"formula": "NaBiO2", "space_group": "C2/c", "property": "orbital make-up of the electronic states", "method": {"name": "r²SCAN, with Löwdin's projections of the states", "program": "our DFT code", "known_error": "In our tests on 61 crystals, our DFT code and VASP agreed within 0.05 eV on a centre and 1 point on a share nine times in ten, but another choice of orbitals often changes a share by 10 to 60% of itself, and typically moves a centre by 0.1 eV, or by 0.3 for an early metal's d and 0.7 for a metal's p."}, "notes": ["Our DFT code projects the states on free atoms' orbitals, made orthogonal by Löwdin's method, and our own script averages over energy, so counts and shares are approximate.", "A shell's centre is the mean energy of the middle 80% of its filled states, over all its element's atoms, and its marks are the means around their 10% and 90% points. Its count includes its share of the bonds, so a formally empty shell has one too.", "What a shell has below the lowest energy that is counted, as in the 2s bands of N, O and F, is left out, so its count can be short.", "Energies are from the valence-band top, and states are counted down to −12 eV, or −17 for Bi 6s. A shell may have gaps between its marks, so its centre is a mean and needn't be a level. Weight in a distant band can pull a mark far out, and the centre too.", "The shares of the highest filled and the lowest empty state are means over any states that are degenerate with them. Those within 0.3 eV can differ, since a flatter band nearby can outweigh that state.", "The rest of the states lies in shells that aren't named, such as most elements' outer s, or in no orbital, as between the atoms. Most metals' empty p shells aren't projected on, so their neighbours' counts and shares take in part of that weight.", "These states are calculated without spin–orbit coupling, which would split Bi 6p.", "The remaining notes are on the crystal's structure and ground state.", "The gap in r²SCAN is typically 20 to 30% too narrow, by our tests."], "values": {"filled_shells": {"Bi 6s": {"electrons_per_atom": 1.6, "centre_eV": -8.64, "lower_mark_eV": -10.3, "upper_mark_eV": -1.4}, "Bi 6p": {"electrons_per_atom": 1.5, "centre_eV": -3.57, "lower_mark_eV": -5.0, "upper_mark_eV": -1.2}, "O 2p": {"electrons_per_atom": 5.1, "centre_eV": -2.45, "lower_mark_eV": -4.9, "upper_mark_eV": -1.1}}, "shares_within_0.3_eV_of_the_valence_band_top_percent": {"O 2p": 67, "Bi 6p": 17, "Bi 6s": 12, "the rest": 3}, "shares_within_0.3_eV_of_the_conduction_band_bottom_percent": {"Bi 6p": 70, "O 2p": 14, "Bi 6s": 1, "the rest": 15}, "shares_of_the_highest_filled_state_percent": {"O 2p": 67, "Bi 6p": 18, "Bi 6s": 11, "the rest": 3}, "shares_of_the_lowest_empty_state_percent": {"Bi 6p": 73, "O 2p": 13, "the rest": 15}}, "structure": {"cell": {"a": 7.374, "b": 7.223, "c": 5.883, "beta": 127.64}, "sites": [["Na", "4e", 0, 0.1275, 0.25], ["Bi", "4e", 0, 0.6182, 0.25], ["O", "8f", 0.2114, 0.4237, 0.249]], "relaxed_in": "r²SCAN", "starting_structure": "a measured one from the Crystallography Open Database"}, "ground_state": {"method": "r²SCAN", "program": "our DFT code", "energy_above_hull_meV_per_atom": 0, "magnetic_order": "none"}, "run_times": {"this_property": ["Our DFT code, r²SCAN single point with density of states (8 atoms, 6×6×6 k-mesh, 12×12×12 k-mesh for the density of states): 12 s on 16 vCPUs (AMD EPYC)."]}}